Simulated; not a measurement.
{"formula": "Fe3Al2Si3O12", "space_group": "Ia-3d", "property": "the elastic constants, and the bulk, shear and Young's moduli", "method": {"name": "small strains, starting from the crystal as relaxed in optB86b-vdW", "program": "VASP 6.6.1", "run_in": "optB86b-vdW", "as_run": ["VASP strained the relaxed crystal, in optB86b-vdW."], "in_general": "The cell is strained slightly along each independent direction, its atoms are relaxed, and the elastic constants are read from the stresses, in the ground state's own method and magnetic order. The moduli are Hill's means for a dense polycrystal at 0 K. They say how a perfect crystal gives at first, and nothing of when it yields or breaks. Our DFT code, VASP or ABINIT gives the forces and stresses, and our own scripts fit the constants to them. Outside our DFT code they also relax the atoms, and they correct VASP's stress for its cutoff.", "caveats": ["The ground state's runs didn't search the filling of the open d or f shell, so a state of lower energy, perhaps with a gap, may have been missed."]}, "notes": ["VASP strained the relaxed crystal, in optB86b-vdW."], "values": {"bulk_modulus_in_GPa": null, "shear_modulus_in_GPa": null, "Young's_modulus_in_GPa": null}, "structure": {"cell": {"a": 11.554}, "sites": [["Fe", "24c", 0.125, 0, 0.25], ["Al", "16a", 0, 0, 0], ["Si", "24d", 0.375, 0, 0.25], ["O", "96h", 0.0337, 0.0503, 0.6526]], "relaxed_in": "optB86b-vdW", "starting_structure": "a measured one from the Crystallography Open Database"}, "notes_on_the_results": {"notes": ["Stiffness: no result. A strained cell's calculation didn't finish."]}, "run_times": {"this_calculation": ["The learned potential PET-OMat, finite-difference Hessian to precondition DFT's relaxation (80 atoms): 41 s on 4 vCPUs (AMD EPYC).", "VASP, optB86b-vdW relaxation in a fixed cell for the elastic constants, unfinished (80 atoms, 5×5×5 k-mesh, spin-polarised): 5.0 h on 32 vCPUs (AMD EPYC).", "Together these used 160 vCPU-hours."]}}